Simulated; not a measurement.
{"formula": "Zr3RhPt2In2Al", "space_group": "Amm2", "property": "plasma frequency and Fermi velocity", "method": {"name": "r²SCAN", "program": "The DFT code and BoltzTraP2 26.3.1", "known_error": "In our tests on 28 metals, its plasma frequencies missed the measured ones by 13% in the median and were mostly too high, most of all in the magnets Fe and FeSn, at 1.7 and 2.6 times the measured."}, "notes": ["BoltzTraP2 interpolated the bands from 539 irreducible k-points. The sums over the Fermi surface are at 300 K, without spin–orbit coupling. The plasma frequency is Drude's, unscreened. All electrons are taken to have one mean free path λ, which isn't calculated. Correlations that make electrons heavier are left out."], "caution": "Some of these results are doubtful; see the notes after them.", "values": {"plasma_frequency_eV": 2.97, "rms_fermi_velocity_1e5_m_per_s": 4.18, "resistivity_times_mean_free_path_1e-16_ohm_m2": 26.3, "lowest_plasma_frequency_eV": 1.0, "highest_plasma_frequency_eV": 4.9, "resistivity_times_mean_free_path_along_best_axis_1e-16_ohm_m2": 10.3, "resistivity_times_mean_free_path_along_worst_axis_1e-16_ohm_m2": 144}, "structure": {"cell": {"a": 3.564, "b": 12.901, "c": 7.345}, "sites": [["Zr", "2a", 0, 0, 0], ["Zr", "4d", 0, 0.194, 0.3875], ["Rh", "2a", 0, 0, 0.5661], ["Pt", "4e", 0.5, 0.1615, 0.1036], ["In", "4e", 0.5, 0.1311, 0.7254], ["Al", "2b", 0.5, 0, 0.3308]], "relaxed_in": "r²SCAN", "starting_structure": "a calculated one from the Open Quantum Materials Database"}, "ground_state": {"method": "r²SCAN", "program": "dft", "energy_above_hull_meV_per_atom": 2, "magnetic_order": "none"}, "notes_on_the_results": {"notes": ["The plasma frequency is 4.90 eV along a, 1.20 along c and 1.00 along b, with a root mean square of 2.97. On their own k-mesh, these sums have 0.36 states per eV and atom at the Fermi level.", "The resistivity times λ is 10.3 × 10⁻¹⁶ Ω m² along a, 96.1 along c and 144 along b, with a harmonic mean of 26.3.", "Its free electrons move almost only along one direction. Such a metal often opens a gap by a Peierls distortion, which needs a larger cell or less symmetry than the relaxation allows."]}, "run_times": {"this_property": ["r²SCAN single point with band energies (9 atoms, 256 k-points, bands at 92 k-points): 34 s on 4 vCPUs (AMD EPYC).", "r²SCAN single point with band energies, 4 runs (9 atoms, 256 k-points): from 15 s (bands at 215 k-points) to 28 s (bands at 320 k-points) on 16 vCPUs (AMD EPYC), summing to 90 s.", "BoltzTraP2, band interpolation and Boltzmann transport, 3 runs (9 atoms, 5 bands): from 3 s (92 irreducible k-points) to 5 s (539 irreducible k-points) on 4 vCPUs (AMD EPYC), summing to 12 s.", "Together these used 27 vCPU-minutes."]}}